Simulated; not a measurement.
{"formula": "La2Ni3AgSi4", "space_group": "P-4m2", "property": "optical response and colour of a metal", "method": {"name": "r²SCAN", "program": "dft", "known_error": "In our tests on 21 metals, its reflectance near 633 nm missed the measured one by 4 percentage points in the median, but by 19 to 28 in copper, TiN and AuAl₂, and in an earlier test by 38 in VN."}, "notes": ["The spectrum is that of independent particles, without local fields or spin–orbit coupling. The free electrons' damping isn't calculated, but taken as 0.1 eV. The transitions between bands are smeared by 0.1 eV, and their lifetimes, which would smooth peaks and dips, are left out.", "A reflectance is a flat surface's at normal incidence, and the colour is that of its mirror reflection in daylight. They and ε are means over polarisations. The film is free-standing and has that mean ε, and the sunlight is AM1.5G. The sphere is far smaller than the wavelength, and a value for a range is a mean over photon energy.", "r²SCAN misplaces the f levels of La, so the transitions from or to them are unreliable.", "The lowest plasmon is taken as the first energy at which ε₁ rises through zero with an ε₂ under 2, or under 5 if that zero is sharp. The strongest peak of energy loss can lie far higher. Over 8 eV ε₁ often grazes zero, so the plasmon can be many eV wide, and another zero could have counted. Its energy hasn't been tested against measurement."], "values": {"unscreened_plasma_energy_of_free_electrons_eV": 4.46, "least_unscreened_plasma_energy_over_polarisations_eV": 3.46, "polarisation_of_plasmon_and_onset": "across c", "lowest_plasmon_eV": 15.12, "interband_onset_eV": null, "reflectance_percent": {"450 nm": 45, "550 nm": 44, "633 nm": 47, "650 nm": 48}, "permittivity_at_633_nm": {"ε1": 0.36, "ε2": 14}, "interband_ε2": {"0.5 eV": 42, "0.75 eV": 32, "1 eV": 28, "1.25 eV": 23, "1.5 eV": 15, "2 eV": 13, "3 eV": 11, "5 eV": 10}, "colour_CIELAB": {"L*": 73, "a*": 1, "b*": 0, "C*": 1}, "sunlight_absorbed_by_an_opaque_piece_percent": 45, "daylight_through_a_10_nm_film_percent": 32, "width_of_hyperbolic_range_eV": 0.0, "absorption_of_a_small_sphere_in_water_um2_per_um3": {"400 to 700 nm": 18, "700 to 1350 nm": 7.5}, "mean_interband_ε2_from_800_to_2500_nm": 27}, "structure": {"cell": {"a": 4.148, "c": 9.836}, "sites": [["La", "2g", 0, 0.5, 0.2586], ["Ni", "1a", 0, 0, 0], ["Ni", "2g", 0, 0.5, 0.6143], ["Ag", "1b", 0.5, 0.5, 0], ["Si", "1c", 0.5, 0.5, 0.5], ["Si", "1d", 0, 0, 0.5], ["Si", "2g", 0, 0.5, 0.8575]], "relaxed_in": "r²SCAN", "starting_structure": "a guess, made by putting other elements into a known structure and scaling its cell"}, "ground_state": {"method": "r²SCAN", "program": "dft", "energy_above_hull_meV_per_atom": 49, "magnetic_order": "none"}, "notes_on_the_results": {"notes": ["The free electrons' plasma energy is 4.46 eV (4.9 across c and 3.5 along c). The plasmon is given for light polarised across c, where the crystal conducts best. That polarisation's ε₁ first rises through zero at 1.58 eV, but with an ε₂ of 15 that is too damped to count as a plasmon. The lowest zero that is sharp, or has little loss, is the plasmon at 15.12 eV.", "Up to 8 eV, the mean ε₂ of the transitions between bands has a local peak of 10 at 4.8 eV. For light polarised across c, the ε₂ of the transitions between bands is already over 1 at 0.3 eV, the lowest energy that is looked at, so no onset is given. A clear window, in which it stays under 1 just above the plasmon, is looked for only where the plasmon lies under 5 eV.", "At 633 nm, by axis, ε is 0.67 + 15i across c and −0.27 + 11i along c. Depending on the polarisation, it reflects 48% across c and 44% along c, a contrast of 4 points.", "The absorption of a small sphere of it in water has no strong, clear peak between 0.5 and 5 eV, but rises to 46 μm² per μm³ by 5 eV. The sphere's plasmon needs ε₁ near −3.5 and a small ε₂.", "From 5.68 eV to 6.30 eV, ε₁ is negative for one polarisation and positive for another, and that is the widest of several such stretches. But to count as hyperbolic it has to be larger in size than ε₂ in both, and no such range is 0.05 eV wide. Within that stretch it comes nearest at 5.96 eV, where ε is −1.4 + 7.2i across c and 0.74 + 7.3i along c."]}, "run_times": {"this_property": ["r²SCAN single point with independent-particle optics (10 atoms, 384 k-points, 192-point k-mesh for the optics, 148 bands, k·p interpolation between the k-points): 1.7 min on 4 vCPUs (AMD EPYC)."]}}